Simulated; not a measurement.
{"formula": "Zr3Ir2AuAl3", "space_group": "P-62m", "property": "Mössbauer parameters", "of": {"nucleus": "193Ir"}, "method": {"name": "r²SCAN", "program": "dft", "known_error": "These runs use's own PAW data, which differ from the ground state's."}, "notes": ["Spin–orbit coupling is left out, which can move the gradients at and beside Ir and Au. In our tests it moved some heavy elements' by next to nothing, and Bi's in Bi₂Se₃ by over half."], "values": {"sites": {"Ir": {"isomer_shift_mm_per_s": 1.57, "quadrupole_splitting_mm_per_s": 7.11, "Vzz_1e21_V_per_m2": 46.1, "asymmetry": 0, "Vzz_axis": "along c"}}}, "structure": {"cell": {"a": 7.242, "c": 3.513}, "sites": [["Zr", "3f", 0.4041, 0, 0], ["Ir", "2d", "1/3", "2/3", 0.5], ["Au", "1a", 0, 0, 0], ["Al", "3g", 0.7304, 0, 0.5]], "relaxed_in": "r²SCAN", "starting_structure": "a calculated one from the Open Quantum Materials Database"}, "ground_state": {"method": "r²SCAN", "program": "dft", "energy_above_hull_meV_per_atom": 54, "magnetic_order": "none"}, "notes_on_the_results": {"notes": ["The parameters are for atoms at rest. Velocities are for the γ ray of 73 keV. The splitting has the sign of eQVzz, for the ground level's tabulated quadrupole moment Q of +751 mb (Stone, IAEA, INDC(NDS)-0833, 2021).", "By Löwdin's projections in the DFT code, Ir's d orbitals hold 8.03 electrons, and dxy + dx²−y² − (dxz + dyz)/2 − dz² is +0.02, with z along the axis of Vzz. These counts move charge from anions to cations, so they compare only between sites with like neighbours, and to about 0.03 electron. A positive imbalance makes Vzz more positive, but uneven p orbitals, which aren't counted, often outweigh it.", "The isomer shift is against Ir metal, from the density at the nucleus by a straight line that is fitted to the measured shifts of 7 sites. So few sites make the known error itself unsure, and five of them are complex ions, which we calculated in salts of our own choice."]}, "run_times": {"this_property": ["r²SCAN single point with electric field gradients (9 atoms, 3,312 k-points): 1.8 min on 4 vCPUs (Intel Xeon).", "r²SCAN single point with electric field gradients on a coarser k-mesh as a check (9 atoms, 1,458 k-points): 39 s on 4 vCPUs (Intel Xeon).", "r²SCAN single point (9 atoms, 686 k-points): 23 s on 4 vCPUs (AMD EPYC).", "Together these used 11 vCPU-minutes."]}}